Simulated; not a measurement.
{"formula": "SrCaSe2", "space_group": "P4/mmm", "property": "relaxed structure and formation energy", "method": {"name": "r²SCAN+rVV10", "program": "dft"}, "notes": ["A learned potential took the relaxation's first steps, and DFT finished it. No distortion of lower symmetry was looked for, except any that an order of spins or orbitals brings, so the crystal may be unstable against one.", "The hull is built from a list of measured and predicted phases of these elements, in the same method. Most of those were relaxed by a learned potential and then loosely by DFT, which in a few left the potential's cell as it was.", "A label such as Se1 counts that element's sites, in the structure's order.", "The formation energy is relative to fcc Sr (ferromagnetic in r²SCAN+rVV10, unlike the real metal; the moments lower that metal by about 8 meV per Sr atom), fcc Ca and trigonal Se.", "The gap in r²SCAN+rVV10 is typically 20 to 30% too narrow, by our tests."], "caution": "Some of these results are doubtful; see the notes after them.", "structure": {"cell": {"a": 4.307, "c": 6.087}, "sites": [["Sr", "1a", 0, 0, 0], ["Ca", "1d", 0.5, 0.5, 0.5], ["Se", "1b", 0, 0, 0.5], ["Se", "1c", 0.5, 0.5, 0]], "relaxed_in": "r²SCAN+rVV10", "before_relaxation": {"source": "a calculated one from the Alexandria database", "space_group": "P4/mmm", "cell": {"a": 4.347, "c": 6.144}, "sites": [["Sr", "1a", 0, 0, 0], ["Ca", "1d", 0.5, 0.5, 0.5], ["Se", "1b", 0, 0, 0.5], ["Se", "1c", 0.5, 0.5, 0]]}}, "values": {"formation_energy_eV_per_atom": -2.334, "energy_above_hull_meV_per_atom": 28, "cohesive_energy_eV_per_atom": 4.72, "band_gap_eV": 2.52, "gap_is_direct": true, "least_direct_gap_eV": 2.52, "density_g_per_cm3": 4.2, "volume_Å3_per_atom": 28.22, "magnetic_order": "none", "dimensions_of_bonding": 3, "is_polar": false, "nearest_neighbours_Å": {"Ca–Se": 3.04, "Sr–Se": 3.04}, "neighbours": {"Sr": "6 Se (2 at 3.04 and 4 at 3.05 Å) [SrSe₆ octahedron]", "Ca": "6 Se (2 at 3.04 and 4 at 3.05 Å) [CaSe₆ octahedron]", "Se1": "2 Sr at 3.04 Å and 4 Ca at 3.05 Å", "Se2": "2 Ca at 3.04 Å and 4 Sr at 3.05 Å"}, "lowest_mixture_of_other_formulas": [{"formula": "CaSe", "space_group": "Fm-3m", "share_of_atoms": 0.5, "formation_energy_eV_per_atom": -2.337, "structure_is_from": "the Materials Project"}, {"formula": "SrSe", "space_group": "Fm-3m", "share_of_atoms": 0.5, "formation_energy_eV_per_atom": -2.388, "structure_is_from": "the Materials Project"}], "energy_above_that_mixture_meV_per_atom": 28}, "notes_on_the_results": {"notes": ["Through its 6 Se, Sr shares edges with 4 Sr and 8 Ca, and corners with 6 Sr (Sr–Se–Sr 180°). Through its 6 Se, Ca shares edges with 8 Sr and 4 Ca, and corners with 6 Ca (Ca–Se–Ca 180°).", "Another structure of this formula, one from Alexandria in space group R-3m, lies 18 meV per atom below the crystal. That structure has a formation energy of −2.352 eV per atom and 28.2 Å³ per atom, and is listed with 4 atoms in its primitive cell. On its own mesh of k-points, that structure's gap is 2.5 eV in r²SCAN+rVV10.", "No moments survive from a start with parallel spins.", "The band gap is direct, at Γ."], "on_the_method": {"known_error": "On compounds with a large volume per atom in our tests, it missed measured formation enthalpies by 0.06 eV per atom and volumes by 1.7% on average. Its competing phases and elements may have used any of our builds. Put on one zero, their energies agreed within 0.13 meV per atom in nine of ten, but about one magnetic run in fifty ended in another state."}}, "run_times": {"relaxation_and_ground_state": ["The learned potential PET-MAD, first guess at the structure, which DFT may not use (4 atoms): 11 s on 4 vCPUs (Intel Xeon).", "r²SCAN+rVV10 single point, 2 runs (4 atoms): 6 s (72 k-points, spin-polarised) and 7 s (360 k-points) on 4 vCPUs (AMD EPYC).", "r²SCAN+rVV10 relaxation (4 atoms, 72 k-points, 4 steps): 7 s on 4 vCPUs (AMD EPYC).", "r²SCAN+rVV10 single point with band energies, 2 runs (4 atoms, 96 k-points): 6 s (bands at 13 k-points) and 9 s (bands at 78 k-points) on 4 vCPUs (AMD EPYC).", "Together these used 3.1 vCPU-minutes."]}}